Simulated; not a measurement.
{"material": "Pb(111) on B-ended Ta₂B(001) (CuAl₂ structure)", "family": "metal films on borides", "design": {"metal": "Pb(111)", "substrate": "Ta2B(001):B"}, "interface": "Pb(111) on B-ended Ta₂B(001) (CuAl₂ structure)", "metal_structure": "fcc", "model": "A clean film on a clean face, at 0 K. It is strained to a common cell with at least six of its atoms to a layer, and never to a smaller one or a multiple of that, even where the two lattices match, so it usually meets the face at many different sites. The work of adhesion is the work to part them, or twice the metal's surface energy if that is less. The contact angle follows from it by the Young–Dupré equation.", "method": "r²SCAN+rVV10 with PAW at 450 eV, in the DFT code. The learned potential PET-MAD searched for the face's reconstruction and the film's placing, and DFT relaxed the lowest that it found, with the ceramic's lower half held and the film's outer layers rigid. There is no dipole correction. Each material's crystal and surface energy, and an insulator's band edges, were calculated once beforehand, and aren't among this design's timed runs.", "check_against_measurements": {"summary": "The work of adhesion was compared with published wetting, mostly read at second hand (Samsonov 1973, Passerone 2006 and 2007, and others). Nearly all is of liquid drops, whose works were divided by 0.78, the median ratio of the liquids' measured tensions to the calculated surface energies. On 18 pairs, changes were 1.21 J/m² off, against 1.36 for predicting none. All 18 were calculated to wet fully, though 13 were measured at over 90°, perhaps on oxidised faces. Each value is then twice the metal's surface energy, whatever the substrate. With one disputed pair, Cu on TiB₂, the method is no better than predicting no change. The height is unchecked. Those pairs are all on TiB₂, ZrB₂ and HfB₂, so the other borides are unchecked, as are films of Sb, Bi and compounds.", "properties": {"work of adhesion": {"bar": "missed, with an error in a change of 1.21 J/m² where at most 0.45 was allowed, and 55% of signs right where 80% were needed", "least_change_taken_as_resolved": "1.3 J/m²"}}}, "known_limit": "The work to part is the strained film's, while the metal's surface energy is the unstrained one. The contact angle, the cap on the work of adhesion and any interface energy therefore mix the two, and may be biased where the strain changes the film's area by over 5%, as it does in this cell. The size of that bias wasn't calculated.", "warnings": ["This face's ending names its highest atoms, or an ionic crystal's highest cation, which needn't make up its whole outer plane."], "work_of_adhesion_J_per_m2": 0.93, "work_to_part_J_per_m2": 1.62, "work_to_part_before_sides_relax_J_per_m2": 1.93, "work_to_part_by_PET_MAD_J_per_m2": 1.45, "given_back_as_sides_relax_J_per_m2": {"film": 0.29, "ceramic": 0.02}, "contact_angle_degrees": 0, "metal_surface_energy_J_per_m2": 0.47, "ceramic_surface_energy_mean_of_both_faces_J_per_m2": 3.34, "first_layer_above_highest_ceramic_atom_angstrom": 2.15, "first_layer_to_nearest_ceramic_atom": {"Pb–Ta": {"least_angstrom": 2.97, "mean_angstrom": 3.15, "film_atoms": 10, "film_atoms_near_the_least": 8, "near_means_within_angstrom": 0.35}, "Pb–B": {"least_angstrom": 2.43, "mean_angstrom": 2.77, "film_atoms": 10, "film_atoms_near_the_least": 6, "near_means_within_angstrom": 0.35}}, "in_the_top_angstrom_of_a_cell_of_the_bare_face": "2 B and 4 Ta", "area_angstrom2": 100.1, "film_principal_strains": [-0.0108, -0.0481], "angle_as_laid_between_film_shortest_in_plane_bond_and_face_shortest_repeat_degrees": 0.0, "k_mesh": [5, 2, 1], "crystals": ["Ta₂B is indexed in I4/mcm, with a = 5.775 Å, c = 4.853 Å, as DFT relaxed it. It started from the Crystallography Open Database's entry 1511330, which PET-MAD relaxed first."], "structure_relaxed_by_PET_MAD": {"cell_angstrom": [[5.775, 0.0, 0.0], [0.0, 17.326, 0.0], [0.0, 0.0, 30.196]], "elements": ["Ta", "Ta", "Ta", "Ta", "Ta", "Ta", "Ta", "Ta", "Ta", "Ta", "Ta", "Ta", "B", "B", "B", "B", "B", "B", "Ta", "Ta", "Ta", "Ta", "Ta", "Ta", "Ta", "Ta", "Ta", "Ta", "Ta", "Ta", "B", "B", "B", "B", "B", "B", "Ta", "Ta", "Ta", "Ta", "Ta", "Ta", "Ta", "Ta", "Ta", "Ta", "Ta", "Ta", "B", "B", "B", "B", "B", "B", "Ta", "Ta", "Ta", "Ta", "Ta", "Ta", "Ta", "Ta", "Ta", "Ta", "Ta", "Ta", "B", "B", "B", "B", "B", "B", "Pb", "Pb", "Pb", "Pb", "Pb", "Pb", "Pb", "Pb", "Pb", "Pb", "Pb", "Pb", "Pb", "Pb", "Pb", "Pb", "Pb", "Pb", "Pb", "Pb", "Pb", "Pb", "Pb", "Pb", "Pb", "Pb", "Pb", "Pb", "Pb", "Pb", "Pb", "Pb", "Pb", "Pb", "Pb", "Pb", "Pb", "Pb", "Pb", "Pb"], "positions_angstrom": [[4.829, 1.934, 5.5], [4.829, 7.709, 5.5], [4.829, 13.484, 5.5], [0.947, 3.842, 5.5], [0.947, 9.617, 5.5], [0.947, 15.392, 5.5], [1.934, 0.948, 5.5], [1.934, 6.723, 5.5], [1.934, 12.498, 5.5], [3.841, 4.83, 5.501], [3.841, 10.606, 5.501], [3.841, 16.381, 5.501], [2.888, 2.888, 6.632], [2.888, 8.663, 6.632], [2.888, 14.438, 6.632], [0.0, 0.001, 6.638], [0.0, 5.776, 6.638], [0.0, 11.551, 6.638], [1.92, 4.808, 7.89], [1.92, 10.583, 7.89], [1.92, 16.358, 7.89], [4.807, 3.856, 7.889], [4.807, 9.631, 7.889], [4.807, 15.406, 7.889], [3.855, 0.968, 7.889], [3.855, 6.743, 7.889], [3.855, 12.519, 7.889], [0.968, 1.92, 7.89], [0.968, 7.696, 7.89], [0.968, 13.471, 7.89], [0.0, 0.0, 9.082], [0.0, 5.775, 9.082], [0.0, 11.55, 9.082], [2.888, 2.888, 9.082], [2.888, 8.663, 9.082], [2.888, 14.438, 9.082], [4.808, 1.916, 10.339], [4.809, 7.692, 10.34], [4.793, 13.469, 10.345], [0.975, 3.864, 10.343], [0.973, 9.632, 10.336], [0.96, 15.407, 10.34], [1.912, 0.969, 10.336], [1.924, 6.745, 10.342], [1.911, 12.527, 10.344], [3.868, 4.806, 10.345], [3.852, 10.579, 10.339], [3.852, 16.354, 10.34], [2.892, 2.896, 11.582], [2.895, 8.667, 11.61], [2.877, 14.424, 11.611], [5.765, 0.005, 11.608], [5.783, 5.76, 11.614], [5.768, 11.56, 11.581], [1.916, 4.805, 12.831], [1.902, 10.568, 12.796], [1.894, 16.347, 12.784], [4.806, 3.858, 12.836], [4.791, 9.644, 12.806], [4.774, 15.425, 12.796], [3.867, 0.982, 12.807], [3.885, 6.765, 12.797], [3.853, 12.525, 12.836], [0.982, 1.902, 12.798], [0.989, 7.682, 12.788], [0.968, 13.467, 12.833], [5.78, -0.009, 13.456], [5.78, 5.783, 13.43], [5.773, 11.543, 13.359], [2.884, 2.881, 13.361], [2.88, 8.656, 13.454], [2.879, 14.45, 13.43], [8.372, 6.61, 15.528], [5.638, 4.835, 15.769], [8.771, 10.172, 15.619], [5.545, 8.22, 15.534], [8.799, 13.494, 15.771], [5.888, 11.783, 15.717], [8.894, 16.873, 15.526], [6.065, 15.273, 15.527], [8.548, 20.448, 15.722], [5.657, 18.843, 15.616], [5.731, 6.574, 18.87], [8.642, 4.846, 18.89], [5.783, 10.002, 18.898], [8.632, 8.289, 18.688], [5.811, 13.511, 18.884], [8.683, 11.747, 18.907], [5.822, 16.957, 18.676], [8.724, 15.241, 18.875], [5.77, 20.41, 18.907], [8.67, 18.665, 18.89], [7.831, 6.557, 21.836], [4.944, 4.825, 21.836], [7.831, 10.022, 21.836], [4.944, 8.29, 21.836], [7.831, 13.488, 21.836], [4.944, 11.755, 21.836], [7.831, 16.953, 21.836], [4.944, 15.22, 21.836], [7.831, 20.418, 21.836], [4.944, 18.685, 21.836], [9.756, 6.558, 24.696], [6.869, 4.825, 24.696], [9.756, 10.023, 24.696], [6.869, 8.29, 24.696], [9.756, 13.488, 24.696], [6.869, 11.755, 24.696], [9.756, 16.953, 24.696], [6.869, 15.22, 24.696], [9.756, 20.418, 24.696], [6.869, 18.685, 24.696]]}, "structure_relaxed_by_DFT": {"cell_angstrom": [[5.775, 0.0, 0.0], [0.0, 17.326, 0.0], [0.0, 0.0, 30.196]], "elements": ["Ta", "Ta", "Ta", "Ta", "Ta", "Ta", "Ta", "Ta", "Ta", "Ta", "Ta", "Ta", "B", "B", "B", "B", "B", "B", "Ta", "Ta", "Ta", "Ta", "Ta", "Ta", "Ta", "Ta", "Ta", "Ta", "Ta", "Ta", "B", "B", "B", "B", "B", "B", "Ta", "Ta", "Ta", "Ta", "Ta", "Ta", "Ta", "Ta", "Ta", "Ta", "Ta", "Ta", "B", "B", "B", "B", "B", "B", "Ta", "Ta", "Ta", "Ta", "Ta", "Ta", "Ta", "Ta", "Ta", "Ta", "Ta", "Ta", "B", "B", "B", "B", "B", "B", "Pb", "Pb", "Pb", "Pb", "Pb", "Pb", "Pb", "Pb", "Pb", "Pb", "Pb", "Pb", "Pb", "Pb", "Pb", "Pb", "Pb", "Pb", "Pb", "Pb", "Pb", "Pb", "Pb", "Pb", "Pb", "Pb", "Pb", "Pb", "Pb", "Pb", "Pb", "Pb", "Pb", "Pb", "Pb", "Pb", "Pb", "Pb", "Pb", "Pb"], "positions_angstrom": [[4.829, 1.934, 5.5], [4.829, 7.709, 5.5], [4.829, 13.484, 5.5], [0.947, 3.842, 5.5], [0.947, 9.617, 5.5], [0.947, 15.392, 5.5], [1.934, 0.948, 5.5], [1.934, 6.723, 5.5], [1.934, 12.498, 5.5], [3.841, 4.83, 5.501], [3.841, 10.606, 5.501], [3.841, 16.381, 5.501], [2.888, 2.888, 6.632], [2.888, 8.663, 6.632], [2.888, 14.438, 6.632], [0.0, 0.001, 6.638], [0.0, 5.776, 6.638], [0.0, 11.551, 6.638], [1.92, 4.808, 7.89], [1.92, 10.583, 7.89], [1.92, 16.358, 7.89], [4.807, 3.856, 7.889], [4.807, 9.631, 7.889], [4.807, 15.406, 7.889], [3.855, 0.968, 7.889], [3.855, 6.743, 7.889], [3.855, 12.519, 7.889], [0.968, 1.92, 7.89], [0.968, 7.696, 7.89], [0.968, 13.471, 7.89], [0.0, 0.0, 9.082], [0.0, 5.775, 9.082], [0.0, 11.55, 9.082], [2.888, 2.888, 9.082], [2.888, 8.663, 9.082], [2.888, 14.438, 9.082], [4.814, 1.918, 10.314], [4.811, 7.692, 10.314], [4.797, 13.469, 10.322], [0.973, 3.856, 10.318], [0.968, 9.625, 10.312], [0.961, 15.399, 10.314], [1.92, 0.962, 10.312], [1.927, 6.736, 10.314], [1.914, 12.518, 10.319], [3.866, 4.806, 10.323], [3.849, 10.581, 10.315], [3.852, 16.355, 10.313], [2.9, 2.895, 11.538], [2.898, 8.662, 11.55], [2.874, 14.421, 11.556], [5.765, -0.001, 11.549], [5.789, 5.758, 11.557], [5.763, 11.558, 11.539], [1.938, 4.806, 12.775], [1.891, 10.566, 12.745], [1.904, 16.351, 12.749], [4.826, 3.842, 12.79], [4.803, 9.631, 12.76], [4.771, 15.412, 12.758], [3.86, 0.968, 12.76], [3.893, 6.75, 12.759], [3.838, 12.506, 12.791], [0.997, 1.903, 12.745], [0.985, 7.688, 12.751], [0.951, 13.469, 12.778], [5.781, -0.008, 13.429], [5.794, 5.766, 13.405], [5.765, 11.547, 13.355], [2.898, 2.884, 13.354], [2.884, 8.655, 13.429], [2.87, 14.431, 13.407], [8.296, 6.582, 15.392], [5.449, 5.011, 15.822], [8.921, 10.406, 15.452], [5.541, 8.305, 15.481], [8.999, 13.659, 15.829], [6.056, 11.854, 15.744], [8.926, 16.946, 15.474], [6.155, 15.241, 15.387], [8.387, 20.512, 15.745], [5.514, 19.083, 15.447], [5.779, 6.663, 18.99], [8.668, 4.918, 18.93], [5.822, 9.989, 18.931], [8.663, 8.333, 18.141], [5.82, 13.586, 18.931], [8.701, 11.758, 18.906], [5.82, 17.005, 18.107], [8.726, 15.329, 18.995], [5.778, 20.416, 18.908], [8.674, 18.653, 18.934], [7.816, 6.57, 21.805], [4.928, 4.837, 21.805], [7.816, 10.035, 21.805], [4.928, 8.302, 21.805], [7.816, 13.5, 21.805], [4.928, 11.767, 21.805], [7.816, 16.965, 21.805], [4.928, 15.232, 21.805], [7.816, 20.43, 21.805], [4.928, 18.697, 21.805], [9.741, 6.57, 24.665], [6.854, 4.837, 24.665], [9.741, 10.035, 24.665], [6.854, 8.302, 24.665], [9.741, 13.5, 24.665], [6.854, 11.767, 24.665], [9.741, 16.965, 24.665], [6.854, 15.232, 24.665], [9.741, 20.43, 24.665], [6.854, 18.698, 24.665]]}, "work_of_adhesion_is_capped": "The calculated work to part is larger than the metal's own work of cohesion, so the work of adhesion is the latter. The work to part is the interface's, and a margin of under about 0.1 J/m² doesn't settle which would break first.", "run_times": ["search of a film's placings with PET-MAD (112 atoms): 58 s on 16 vCPUs (Intel Xeon).", "r²SCAN+rVV10 relaxation of a slab, 5 runs (40 to 112 atoms): 51 to 542 s each on 16 vCPUs (AMD EPYC)."]}